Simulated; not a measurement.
{"formula": "La4PNS2", "space_group": "P2/m", "property": "optical response and colour of a metal", "method": {"name": "r²SCAN", "program": "dft", "known_error": "In our tests on 21 metals, its reflectance near 633 nm missed the measured one by 4 percentage points in the median, but by 19 to 28 in copper, TiN and AuAl₂, and in an earlier test by 38 in VN."}, "notes": ["The spectrum is that of independent particles, without local fields or spin–orbit coupling. The free electrons' damping isn't calculated, but taken as 0.1 eV. The transitions between bands are smeared by 0.1 eV, and their lifetimes, which would smooth peaks and dips, are left out.", "A reflectance is a flat surface's at normal incidence, and the colour is that of its mirror reflection in daylight. They and ε are means over polarisations. The film is free-standing and has that mean ε, and the sunlight is AM1.5G. The sphere is far smaller than the wavelength, and a value for a range is a mean over photon energy. The dip is the lowest clear local minimum from 390 to 750 nm, and its place is only rough.", "r²SCAN misplaces the f levels of La, so the transitions from or to them are unreliable.", "The lowest plasmon is taken as the first energy at which ε₁ rises through zero with an ε₂ under 2, or under 5 if that zero is sharp. The strongest peak of energy loss can lie far higher."], "values": {"unscreened_plasma_energy_of_free_electrons_eV": 3.48, "least_unscreened_plasma_energy_over_polarisations_eV": 3.32, "polarisation_of_plasmon_and_onset": "in the direction in which the crystal conducts best", "lowest_plasmon_eV": 1.65, "interband_onset_eV": null, "width_of_clear_window_above_plasmon_eV": 0.6, "reflectance_percent": {"450 nm": 25, "550 nm": 16, "633 nm": 7, "650 nm": 6}, "permittivity_at_633_nm": {"ε1": 2.7, "ε2": 0.9}, "dip_in_reflectance": {"wavelength_nm": 670, "reflectance_percent": 5}, "interband_ε2": {"0.5 eV": 38, "0.75 eV": 11, "1 eV": 6.3, "1.25 eV": 3.1, "1.5 eV": 1.6, "2 eV": 0.72, "3 eV": 4.5, "5 eV": 6.5}, "colour_CIELAB": {"L*": 46, "a*": -10, "b*": -17, "C*": 20}, "sunlight_absorbed_by_an_opaque_piece_percent": 59, "daylight_through_a_10_nm_film_percent": 82, "width_of_hyperbolic_range_eV": 0.0, "absorption_of_a_small_sphere_in_water_um2_per_um3": {"400 to 700 nm": 7.9, "700 to 1350 nm": 26}, "mean_interband_ε2_from_800_to_2500_nm": 9.0}, "structure": {"cell": {"a": 7.069, "b": 4.069, "c": 7.181, "beta": 109.1}, "sites": [["La", "2m", 0.2762, 0, 0.7793], ["La", "2n", 0.2621, 0.5, 0.2325], ["P", "1a", 0, 0, 0], ["N", "1e", 0.5, 0.5, 0], ["S", "1f", 0, 0.5, 0.5], ["S", "1g", 0.5, 0, 0.5]], "relaxed_in": "r²SCAN", "starting_structure": "a calculated one from the Alexandria database"}, "ground_state": {"method": "r²SCAN", "program": "dft", "energy_above_hull_meV_per_atom": 66, "magnetic_order": "none"}, "notes_on_the_results": {"notes": ["The free electrons' plasma energy is 3.48 eV (3.7 nearly perpendicular to the bc plane, 3.4 along b and 3.3 at 8° from c). The plasmon is given for light polarised in the direction in which the crystal conducts best. With the transitions between bands, the lowest plasmon lies at 1.65 eV, where that polarisation's ε₁ rises through zero and ε₂, with the free electrons' part, is 1.2.", "Up to 8 eV, the mean ε₂ of the transitions between bands has local peaks of 8.4 at 4.6 eV and 8.5 at 6.3 eV. For light polarised in the direction in which the crystal conducts best, the ε₂ of the transitions between bands is already over 1 at 0.3 eV, the lowest energy that is looked at, so no onset is given. But it falls under 1 higher up. Counting only energies below 5 eV, it stays there longest from 1.58 eV, and that stretch ends at 2.26 eV. It stays under 1 from the plasmon up to 2.26 eV, which is a clear window of 0.60 eV.", "At 633 nm, depending on the polarisation, the reflectance runs from 6 to 8%, a contrast of 2 points.", "Between 0.5 and 5 eV, a small sphere of it in water absorbs with its most prominent peak at 1.43 eV, where its cross-section for each volume is 67 μm² per μm³ and ε is −3.0 + 1.7i for the polarisation that absorbs most. The sphere's plasmon needs ε₁ near −3.5 and a small ε₂.", "From 6.86 eV to 7.27 eV, ε₁ is negative for one polarisation and positive for another, and that is the widest of several such stretches. But to count as hyperbolic it has to be larger in size than ε₂ in both, and no such range is 0.05 eV wide. Within that stretch it comes nearest at 7.00 eV, where ε is −0.44 + 7.4i along b and 0.43 + 7.5i at 43° from a."]}, "run_times": {"this_property": ["r²SCAN single point with independent-particle optics (8 atoms, 324 k-points, 137 bands, k·p interpolation between the k-points): 2.5 min on 4 vCPUs (AMD EPYC)."]}}